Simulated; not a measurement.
{"formula": "Ca2Pt3GaGe4", "space_group": "P-4m2", "property": "electric field gradients and quadrupole couplings", "method": {"name": "r²SCAN", "program": "dft", "known_error": "These runs use's own PAW data, which differ from the ground state's."}, "notes": ["The gradients are for atoms at rest. Vzz is the tensor's principal value of largest size. A coupling is the size of eQVzz/h, for the isotope's tabulated quadrupole moment Q (Stone, IAEA, INDC(NDS)-0833, 2021). A site's number counts its element's sites in the structure's order.", "Spin–orbit coupling is left out, which can move the gradients at and beside Pt. In our tests it moved some heavy elements' by next to nothing, and Bi's in Bi₂Se₃ by over half."], "caution": "Some of these results are doubtful; see the notes after them.", "structure": {"cell": {"a": 4.242, "c": 10.515}, "sites": [["Ca", "2g", 0, 0.5, 0.2509], ["Pt", "1a", 0, 0, 0], ["Pt", "2g", 0, 0.5, 0.6257], ["Ga", "1b", 0.5, 0.5, 0], ["Ge", "1c", 0.5, 0.5, 0.5], ["Ge", "1d", 0, 0, 0.5], ["Ge", "2g", 0, 0.5, 0.859]], "relaxed_in": "r²SCAN", "starting_structure": "a calculated one from the Alexandria database"}, "values": {"sites": {"Ca": {"Vzz_1e21_V_per_m2": 1.27, "asymmetry": 0.42, "isotope": "43Ca", "quadrupole_coupling_size_MHz": 1.26, "highest_NQR_line_MHz": 0.264}, "Pt1": {"Vzz_1e21_V_per_m2": -8.2, "asymmetry": 0.0, "Vzz_axis": "along c"}, "Pt2": {"Vzz_1e21_V_per_m2": -8.18, "asymmetry": 0.01, "Vzz_axis": "along c (towards a neighbouring Ge)"}, "Ga": {"Vzz_1e21_V_per_m2": -5.32, "asymmetry": 0.0, "isotope": "69Ga", "quadrupole_coupling_size_MHz": 22.0, "highest_NQR_line_MHz": 11.0}, "Ge1": {"Vzz_1e21_V_per_m2": -6.33, "asymmetry": 0.0, "isotope": "73Ge", "quadrupole_coupling_size_MHz": 30.0, "highest_NQR_line_MHz": 5.0}, "Ge2": {"Vzz_1e21_V_per_m2": -5.1, "asymmetry": 0.0, "isotope": "73Ge", "quadrupole_coupling_size_MHz": 24.2, "highest_NQR_line_MHz": 4.03}, "Ge3": {"Vzz_1e21_V_per_m2": 2.97, "asymmetry": 0.26, "isotope": "73Ge", "quadrupole_coupling_size_MHz": 14.1, "highest_NQR_line_MHz": 2.33}}}, "ground_state": {"method": "r²SCAN", "program": "dft", "energy_above_hull_meV_per_atom": 46, "magnetic_order": "none"}, "notes_on_the_results": {"notes": ["At Pt1, a coarser mesh of k-points changes the gradient by 6%.", "By Löwdin's projections in the DFT code, Pt1's d orbitals hold 9.05 electrons, and dxy + dx²−y² − (dxz + dyz)/2 − dz² is +0.03, with z along the axis of Vzz; Pt2's d orbitals hold 8.98 electrons, and dxy + dx²−y² − (dxz + dyz)/2 − dz² is −0.04, with z along the axis of Vzz. These counts move charge from anions to cations, so they compare only between sites with like neighbours, and to about 0.03 electron. A positive imbalance makes Vzz more positive, but uneven p orbitals, which aren't counted, often outweigh it.", "The gradient at Pt1 and Pt2 is what is left of large parts that cancel.", "At Ca, Ga, Ge1, Ge2 and Ge3, a coarser mesh of k-points may change the gradient by up to a quarter, or by 0.04 × 10²¹ V/m² where it is small.", "We haven't compared a gradient at Pt1 and Pt2 with measurement, so the known error doesn't cover it."]}, "run_times": {"this_property": ["r²SCAN single point with electric field gradients (10 atoms, 2,250 k-points): 2.4 min on 4 vCPUs (Intel Xeon).", "r²SCAN single point with electric field gradients on a coarser k-mesh as a check (10 atoms, 968 k-points): 55 s on 4 vCPUs (Intel Xeon).", "r²SCAN single point (10 atoms, 486 k-points): 40 s on 4 vCPUs (AMD EPYC).", "Together these used 16 vCPU-minutes."]}}